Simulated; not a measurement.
{"formula": "Ti4VRh3", "space_group": "I4/mmm", "property": "optical response and colour of a metal", "method": {"name": "r²SCAN", "program": "dft", "known_error": "In our tests on 21 metals, its reflectance near 633 nm missed the measured one by 4 percentage points in the median, but by 19 to 28 in copper, TiN and AuAl₂, and in an earlier test by 38 in VN."}, "notes": ["The spectrum is that of independent particles, without local fields or spin–orbit coupling. The free electrons' damping isn't calculated, but taken as 0.1 eV. The transitions between bands are smeared by 0.1 eV, and their lifetimes, which would smooth peaks and dips, are left out.", "A reflectance is a flat surface's at normal incidence, and the colour is that of its mirror reflection in daylight. They and ε are means over polarisations. The film is free-standing and has that mean ε, and the sunlight is AM1.5G. The sphere is far smaller than the wavelength, and a value for a range is a mean over photon energy.", "The lowest plasmon is taken as the first energy at which ε₁ rises through zero with an ε₂ under 2, or under 5 if that zero is sharp. The strongest peak of energy loss can lie far higher. Over 8 eV ε₁ often grazes zero, so the plasmon can be many eV wide, and another zero could have counted. Its energy hasn't been tested against measurement."], "values": {"unscreened_plasma_energy_of_free_electrons_eV": 2.58, "least_unscreened_plasma_energy_over_polarisations_eV": 2.01, "polarisation_of_plasmon_and_onset": "across c", "lowest_plasmon_eV": 10.23, "interband_onset_eV": null, "reflectance_percent": {"450 nm": 52, "550 nm": 67, "633 nm": 69, "650 nm": 69}, "permittivity_at_633_nm": {"ε1": -12, "ε2": 36}, "interband_ε2": {"0.5 eV": 92, "0.75 eV": 64, "1 eV": 52, "1.25 eV": 49, "1.5 eV": 48, "2 eV": 34, "3 eV": 15, "5 eV": 12}, "plasmonic_quality_−ε1/ε2_at_633_nm": 0.34, "colour_CIELAB": {"L*": 85, "a*": -2, "b*": 12, "C*": 12}, "sunlight_absorbed_by_an_opaque_piece_percent": 36, "daylight_through_a_10_nm_film_percent": 16, "width_of_hyperbolic_range_eV": 0.0, "absorption_of_a_small_sphere_in_water_um2_per_um3": {"400 to 700 nm": 13, "700 to 1350 nm": 2.7}, "mean_interband_ε2_from_800_to_2500_nm": 57}, "structure": {"cell": {"a": 4.355, "c": 12.296}, "sites": [["Ti", "8g", 0, 0.5, 0.1222], ["V", "2a", 0, 0, 0], ["Rh", "2b", 0, 0, 0.5], ["Rh", "4e", 0, 0, 0.2514]], "relaxed_in": "r²SCAN", "starting_structure": "a guess, made by putting other elements into another crystal's structure, and relaxing or resizing it with learned potentials"}, "ground_state": {"method": "r²SCAN", "program": "dft", "energy_above_hull_meV_per_atom": 0, "magnetic_order": "none"}, "notes_on_the_results": {"notes": ["The free electrons' plasma energy is 2.58 eV (2.8 across c and 2.0 along c). The plasmon is given for light polarised across c, where the crystal conducts best. That polarisation's ε₁ first rises through zero at 0.61 eV, but with an ε₂ of 72 that is too damped to count as a plasmon. The lowest zero that is sharp, or has little loss, is the plasmon at 10.23 eV.", "Up to 8 eV, the mean ε₂ of the transitions between bands has a local peak of 20 at 4.1 eV. For light polarised across c, the ε₂ of the transitions between bands is already over 1 at 0.3 eV, the lowest energy that is looked at, so no onset is given. A clear window, in which it stays under 1 just above the plasmon, is looked for only where the plasmon lies under 5 eV.", "The absorption of a small sphere of it in water has no strong, clear peak between 0.5 and 5 eV, but rises to 41 μm² per μm³ by 5 eV. The sphere's plasmon needs ε₁ near −3.5 and a small ε₂.", "From 2.90 eV to 3.33 eV, ε₁ is negative for one polarisation and positive for another, and that is the widest of several such stretches. But to count as hyperbolic it has to be larger in size than ε₂ in both, and no such range is 0.05 eV wide. Within that stretch it comes nearest at 3.08 eV, where ε is 1.0 + 16i across c and −1.3 + 15i along c."]}, "run_times": {"this_property": ["r²SCAN single point with independent-particle optics (8 atoms, 512 k-points, 77 empty bands, k·p interpolation between the k-points): 16 min on 4 vCPUs (AMD EPYC)."]}}